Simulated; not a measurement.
{"subject": "Diffusion of one Mo adatom on monolayer WS₂ under 3% of biaxial tension", "series": ["Adatoms on monolayer WS₂ under 3% of biaxial tension, in which the adatom changes", "Mo adatoms on monolayer WS₂, under strain, in which the biaxial strain changes"], "substrate": "The cell has W₁₆S₃₂ and one adatom, in 13.06 × 13.06 Å at 60°, and is 18.6 Å high. The sheet is free-standing, with no atom held, and its unstrained r²SCAN+rVV10 lattice constant is 3.170 Å. The clean slab was relaxed in each semilocal method, also from one random shake, which found nothing lower by over 0.02 eV.", "method": {"r²SCAN+rVV10": "Plane-wave PAW in the DFT code, with a cutoff of 450 eV (the middle of a smooth one), 2 × 2 k-points centred on Γ, Gaussian smearing of 0.01 eV extrapolated to zero, and a dipole correction. Spin is collinear, with a free moment. Each site and saddle is converged to 0.03 eV/Å on DFT's own forces, and each saddle's DFT curvature along its path is negative or nearly zero, unless a doubt says otherwise. Forces had an SCF tolerance of 1e-6 eV an atom, which is looser than the default. Each energy had the default, and the program's search for lower electronic states. Its search took in a site that another search had found, and that proved lower in this method.", "rev-vdW-DF2": "Converged in the same way at its own lattice constant (+0.1%), with a cutoff of 420 eV. It had a search of its own, from r²SCAN+rVV10's paths. Its search took in a site that another search had found, and that proved lower in this method.", "PBEsol": "Converged in the same way at its own lattice constant (-0.8%), with a cutoff of 420 eV. r²SCAN+rVV10's points didn't give its barriers, so it had a search of its own, from those paths.", "HSE06+D3(BJ)": "Single points on r²SCAN+rVV10's structures, at 420 eV, with the search for lower electronic states. D3 has its published weights, under which its coefficients can jump along a path, so the barriers are HSE06's without it. Only each route's highest saddle was repeated.", "search": "The learned potential PET-MAD-S v1.6.0 and then PET-OMat-S v1.0.0, corrected to this case's 76 r²SCAN+rVV10 points, proposed the structures. From 6 unlike places it found 6 sites and traced 10 paths between sites. Exchange with the surface's atoms isn't covered. Every energy here is DFT's, but which sites a saddle joins, and the stability of each point in other directions, rest on that corrected potential.", "left_out": "The energies have no zero-point or thermal part, and no spin–orbit coupling. The cell is neutral, and the surface has no defects but those named."}, "known_errors": ["Against 87 measured barriers on flat faces, mostly of metals, r²SCAN+rVV10's median error is 26% (0.08 eV), more often too high than too low, which misses our mark of 20%. Between cases that share an adatom or a substrate and differ by over 0.1 eV, it has the right order in 169 of 186 pairs, with a mean error of 47% of the mean difference. The measurements have errors too, and those of different laboratories sometimes differ severalfold. Only 9 of them aren't on metals (Ge(001), Si(001), TiO2(110), graphene), and there the median error is 31% (0.09 eV), or 26% in PBEsol.", "Against 26 measured adsorption energies of metal atoms, nearly all on metals, r²SCAN+rVV10's median error is 26% (0.53 eV; always guessing the measured median gives 15%), and it binds too strongly in 21. That misses our mark of 10%.", "A harder search from other starts, begun on another potential, was made for 10 random cases of this sort. It changed 1 of 8 barriers by over 0.03 eV (+0.03 eV), and 1 more had a value in only one of the searches. Rearranged structures are only met by chance, and it met one over 0.1 eV below the usual search's lowest in none of those cases. In one its lowest site was 0.4 eV (15%) higher.", "In 5 random cases on sheets, a wider cell changed barriers by a mean of 0.01 eV (2% of their mean size) and at most 0.02 eV, and adsorption energies by a mean of 0.03 eV (1% of their mean size) and at most 0.08 eV. In 1 case the larger cell gave no barrier."], "meanings": "An adsorption energy is from the clean slab and the free atom, and is negative where the atom binds. A barrier for hopping is the highest saddle on the lowest route that was found from the adatom's lowest site to a copy of it, less that site's energy. A structure counts as rearranged, and not as a site, if an atom of the slab has left its place, or if the adatom lies over 2 Å below where it would touch the slab from above (by covalent radii).", "doubts": ["Some of these results are doubtful; see the notes after them."], "energies_eV": {"barrier for hopping, in the easiest direction": {"r²SCAN+rVV10": 1.262, "rev-vdW-DF2": 1.251, "PBEsol": 1.446}, "adsorption energy": {"r²SCAN+rVV10": -1.756, "rev-vdW-DF2": -2.614, "PBEsol": -2.752}, "adsorption energy in the rearranged structure": {"r²SCAN+rVV10": -1.987}}, "agreement_between_methods": ["The barrier for hopping spans 0.195 eV among these 3 methods, or 15% of their mean size.", "The adsorption energy spans 0.996 eV among these 3 methods, or 42% of their mean size.", "They agree on the sign of each energy that more than one of them gives."], "routes_in_r²SCAN+rVV10": {"barrier for hopping, in the easiest direction": "Routes of this height span the whole plane. On the corrected potential one of them has 6 moves, of 0.9, 1.0, 1.9, 2.0, 1.0 and 0.9 Å, and advances by (-3.3, 0.0) Å."}, "sites_and_saddles_in_r²SCAN+rVV10": {"lowest site": {"nearest_neighbours_A": "1 W at 2.21", "height_over_the_clean_slab's_outermost_atom_A": -0.39, "most_displaced_atom_of_the_slab": "W, by 1.07 Å, with its neighbours 1 Mo at 2.21 Å", "adatom's_Hirshfeld_moment_muB": 0.0, "highest_filled_and_lowest_empty_level_at_the_sampled_k_points_from_the_vacuum_eV": {"r²SCAN+rVV10": [-5.29, -4.31]}, "atoms_around_the_adatom_A": "Mo 0.00 0.00 0.00; W 0.00 0.00 -2.21; S 0.00 -2.23 0.58; S 1.93 1.12 0.58; S -1.93 1.12 0.58; W 1.66 -2.90 -1.11; W 3.34 0.01 -1.11; W -1.66 -2.90 -1.11; W -3.34 0.01 -1.11; W 1.68 2.88 -1.11; W -1.68 2.88 -1.11; S 1.92 1.11 -2.82; S -1.92 1.11 -2.82; S 0.00 -2.21 -2.82; S 3.28 -1.89 0.40; S -3.28 -1.89 0.40; S 0.00 3.79 0.40"}, "saddle of the hop": {"energy_over_the_lowest_site_eV": 1.262, "place": "the site above W", "nearest_neighbours_A": "2 S at 2.29, 1 S at 2.37, 1 W at 2.53", "height_over_the_clean_slab's_outermost_atom_A": 0.87, "most_displaced_atom_of_the_slab": "S, by 0.48 Å", "adatom's_Bader_charge_e": 0.88, "adatom's_Hirshfeld_moment_muB": 1.7, "cell's_moment_muB": 2.0, "highest_filled_and_lowest_empty_level_at_the_sampled_k_points_from_the_vacuum_eV": {"r²SCAN+rVV10": [-4.86, -4.22]}, "adatom's_rough_share_of_the_motion_along_the_path": 0.45, "atoms_around_the_adatom_A": "Mo 0.00 0.00 0.00; S 1.96 1.02 -0.60; S -1.96 1.02 -0.60; S 0.00 -2.18 -0.92; W 0.00 -0.36 -2.51; S 0.00 3.69 -0.83; S 3.26 -2.05 -0.89; S -3.26 -2.05 -0.89; W 1.64 2.75 -2.34; W -1.64 2.75 -2.34; W 3.29 -0.14 -2.37; W -3.29 -0.14 -2.37"}, "other site 1": {"energy_over_the_lowest_site_eV": 0.806, "place": "0.3 Å from the site above W", "nearest_neighbours_A": "1 S at 2.27, 2 S at 2.42, 1 W at 2.76", "height_over_the_clean_slab's_outermost_atom_A": 1.18, "most_displaced_atom_of_the_slab": "S, by 0.60 Å", "adatom's_Hirshfeld_moment_muB": 3.03, "cell's_moment_muB": 4.0, "highest_filled_and_lowest_empty_level_at_the_sampled_k_points_from_the_vacuum_eV": {"r²SCAN+rVV10": [-4.73, -3.8], "HSE06+D3(BJ)": [-4.98, -3.57]}, "atoms_around_the_adatom_A": "Mo 0.00 0.00 0.00; S -1.83 1.06 -0.84; S 0.27 -2.10 -1.19; S 1.95 0.82 -1.19; W 0.34 -0.20 -2.73; S -3.04 -2.03 -1.15; S 0.24 3.65 -1.15; W -1.43 2.72 -2.64; W -3.07 -0.12 -2.64"}, "other site 2": {"energy_over_the_lowest_site_eV": 0.876, "place": "the site above W", "nearest_neighbours_A": "2 S at 2.61, 1 S at 2.62, 1 W at 3.32", "height_over_the_clean_slab's_outermost_atom_A": 1.81, "most_displaced_atom_of_the_slab": "S, by 0.04 Å", "adatom's_Bader_charge_e": 0.53, "adatom's_Hirshfeld_moment_muB": 4.68, "cell's_moment_muB": 6.0, "highest_filled_and_lowest_empty_level_at_the_sampled_k_points_from_the_vacuum_eV": {"r²SCAN+rVV10": [-4.32, -4.21]}, "atoms_around_the_adatom_A": "Mo 0.00 0.00 0.00; S 1.66 0.95 -1.78; S -1.66 0.95 -1.78; S 0.00 -1.92 -1.78; W 0.00 -0.01 -3.32; S 0.00 3.77 -1.81; S 3.27 -1.90 -1.81; S -3.27 -1.90 -1.81"}, "other site 3": {"energy_over_the_lowest_site_eV": 0.957, "place": "a hexagon's centre", "nearest_neighbours_A": "1 S at 2.72, 2 S at 2.73", "height_over_the_clean_slab's_outermost_atom_A": 2.0, "most_displaced_atom_of_the_slab": "S, by 0.02 Å", "adatom's_Bader_charge_e": 0.47, "adatom's_Hirshfeld_moment_muB": 4.92, "cell's_moment_muB": 6.0, "highest_filled_and_lowest_empty_level_at_the_sampled_k_points_from_the_vacuum_eV": {"r²SCAN+rVV10": [-4.36, -4.09]}, "atoms_around_the_adatom_A": "Mo 0.00 0.00 0.00; S 0.00 1.88 -1.97; S -1.63 -0.95 -1.97; S 1.63 -0.95 -1.97; W -1.63 0.94 -3.52; W 1.63 0.94 -3.52; W 0.00 -1.89 -3.52"}, "rearranged structure": {"energy_over_the_lowest_site_eV": -0.231, "nearest_neighbours_A": "1 S at 2.12, 2 S at 2.54, 2 W at 2.61", "height_over_the_clean_slab's_outermost_atom_A": 0.28, "most_displaced_atom_of_the_slab": "S, by 2.06 Å, with its neighbours 1 Mo at 2.12 Å", "adatom's_Bader_charge_e": 0.9, "adatom's_Hirshfeld_moment_muB": 0.0, "highest_filled_and_lowest_empty_level_at_the_sampled_k_points_from_the_vacuum_eV": {"r²SCAN+rVV10": [-5.72, -4.63]}, "atoms_around_the_adatom_A": "Mo 0.00 0.00 0.00; S -1.06 -0.61 1.73; S 0.92 2.35 -0.28; S 2.50 -0.38 -0.28; W -0.72 1.57 -1.96; W 1.00 -1.41 -1.96; W -2.21 -1.27 -1.81; S -2.33 2.45 -0.37; S 0.96 -3.24 -0.37; S -0.65 -0.38 -3.42; W 2.57 1.49 -1.85; S -3.88 -0.37 -0.30; S -2.26 -3.17 -0.30"}}, "in_the_other_searches": {"rev-vdW-DF2": {"lowest site": {"nearest_neighbours_A": "1 W at 2.22", "size_of_the_adatom's_moment_muB": 0.0}, "saddle of the easiest hop": {"nearest_neighbours_A": "1 S at 2.21, 1 S at 2.29, 1 S at 2.40, 1 W at 2.45, 1 W at 2.86", "size_of_the_adatom's_moment_muB": 0.0}}, "PBEsol": {"lowest site": {"nearest_neighbours_A": "1 W at 2.21", "size_of_the_adatom's_moment_muB": 0.0}, "saddle of the easiest hop": {"place": "a hexagon's centre", "nearest_neighbours_A": "1 S at 2.22, 1 S at 2.27, 1 S at 2.29, 1 W at 3.01, 1 W at 3.06, 1 W at 3.15", "size_of_the_adatom's_moment_muB": 2.43}}}, "clean_surface": {"band_edges_on_a_Γ_centred_3x3_mesh_from_the_vacuum_eV": {"r²SCAN+rVV10": [-5.75, -4.52], "HSE06+D3(BJ)": [-5.95, -4.36]}, "the_same_at_the_k_points_of_the_adatom's_runs,_which_can_miss_the_edges": {"r²SCAN+rVV10": [-5.75, -4.23], "HSE06+D3(BJ)": [-5.95, -4.04]}}, "free_atom": {"moment_muB": {"r²SCAN+rVV10": 6.0, "rev-vdW-DF2": 6.0, "PBEsol": 6.0, "HSE06+D3(BJ)": 6.0}}, "notes_on_the_results": {"doubts": ["The search in PBEsol ended with a site or path that DFT hadn't converged and that might change a barrier.", "On the corrected potential, an endless route that avoids the lowest site has its top above that site by only 0.99 eV in r²SCAN+rVV10. So diffusion over long distances may need less than the barrier here, which includes leaving that site.", "The search met a structure in which the atom has gone beneath the surface, or displaced or reacted with its atoms, and which is 0.23 eV lower in r²SCAN+rVV10, 0.28 eV lower in rev-vdW-DF2 and 0.30 eV lower in PBEsol. So any barriers are those of a metastable adatom, and the barrier to that structure, which wasn't calculated, may be lower.", "In rev-vdW-DF2 and PBEsol a path between sites that is lower than the hop leads down into a rearranged structure, on the corrected potential. It wasn't counted as a hop, so the atom may well sink or react before it hops, and no rates are given.", "In r²SCAN+rVV10 and PBEsol the spin differs between a site and its saddle. The barrier assumes that it changes freely, and a crossing of the two states elsewhere on the path could lie higher."]}, "run_times": ["r²SCAN+rVV10 scan of a sheet's lattice constant in the DFT code (3 atoms): 13 s on 8 vCPUs (AMD EPYC).", "r²SCAN+rVV10 relaxation of a clean slab (48 atoms): 110 s on 16 vCPUs (AMD EPYC).", "search for sites and paths on the learned potential PET-MAD-S v1.6.0 (49 atoms): 65 s on 8 vCPUs (AMD EPYC).", "r²SCAN+rVV10 single points that steer the search in the DFT code, 5 runs (49 atoms): 76 to 364 s each on 16 vCPUs (AMD EPYC 9755, Intel Xeon, Intel Xeon 6975P-C).", "search for sites and paths on the learned potential PET-OMat-S v1.0.0, corrected to the DFT points so far, 37 runs (49 atoms): 67 to 3,207 s each on 8 vCPUs (AMD EPYC, Intel Xeon).", "r²SCAN+rVV10 points that settle a minimum, and its search for lower states, in the DFT code, 2 runs (49 atoms): 197 to 289 s each on 16 vCPUs (AMD EPYC, Intel Xeon).", "r²SCAN+rVV10 points that settle a saddle, and its search for lower states, in the DFT code (49 atoms): 940 s on 16 vCPUs (Intel Xeon).", "r²SCAN+rVV10 single point of a clean slab, with the search for lower states, in the DFT code (48 atoms): 198 s on 16 vCPUs (Intel Xeon).", "r²SCAN+rVV10 states of a free atom in the DFT code (1 atoms): 25 s on 8 vCPUs (AMD EPYC).", "r²SCAN+rVV10 single point of a clean slab, for its band edges, in the DFT code (48 atoms): 8 s on one H100.", "r²SCAN+rVV10 single points for the adatom's vibrations in the DFT code, 2 runs (49 atoms): 230 to 284 s each on 16 vCPUs (AMD EPYC 9755).", "rev-vdW-DF2 scan of a sheet's lattice constant in the DFT code (3 atoms): 23 s on 8 vCPUs (AMD EPYC).", "rev-vdW-DF2 relaxation of a clean slab, 2 runs (48 atoms): 14 to 92 s each on 16 vCPUs (AMD EPYC, AMD EPYC 9755).", "rev-vdW-DF2 single point of a clean slab, with the search for lower states, in the DFT code (48 atoms): 46 s on 16 vCPUs (AMD EPYC).", "rev-vdW-DF2 states of a free atom in the DFT code (1 atoms): 18 s on 8 vCPUs (AMD EPYC).", "rev-vdW-DF2 points that settle a minimum, and its search for lower states, in the DFT code, 3 runs (49 atoms): 112 to 576 s each on 16 vCPUs (AMD EPYC, Intel Xeon).", "rev-vdW-DF2 points that settle a saddle, and its search for lower states, in the DFT code (49 atoms): 163 s on 16 vCPUs (AMD EPYC).", "rev-vdW-DF2 single points that steer the search in the DFT code, 2 runs (49 atoms): 71 to 118 s each on 16 vCPUs (AMD EPYC 9755).", "PBEsol scan of a sheet's lattice constant in the DFT code (3 atoms): 12 s on 8 vCPUs (AMD EPYC).", "PBEsol relaxation of a clean slab, 2 runs (48 atoms): 10 to 62 s each on 16 vCPUs (AMD EPYC, AMD EPYC 9755).", "PBEsol single point of a clean slab, with the search for lower states, in the DFT code (48 atoms): 61 s on 16 vCPUs (Intel Xeon).", "PBEsol states of a free atom in the DFT code (1 atoms): 10 s on 8 vCPUs (AMD EPYC).", "PBEsol points that settle a minimum, and its search for lower states, in the DFT code, 8 runs (49 atoms): 128 to 448 s each on 16 vCPUs (AMD EPYC, Intel Xeon).", "PBEsol points that settle a saddle, and its search for lower states, in the DFT code, 6 runs (49 atoms): 156 to 342 s each on 16 vCPUs (AMD EPYC, Intel Xeon).", "PBEsol single points that steer the search in the DFT code, 5 runs (49 atoms): 51 to 91 s each on 16 vCPUs (AMD EPYC, AMD EPYC 9755, Intel Xeon).", "PBEsol single points that steer the search in the DFT code, 7 runs (49 atoms): 10 to 15 s each on one H100.", "PBEsol points that settle a saddle, and its search for lower states, in the DFT code, 9 runs (49 atoms): 29 to 134 s each on one H100.", "HSE06+D3(BJ) single point of a clean slab, with the search for lower states, in the DFT code (48 atoms): 33 s on one H100.", "HSE06+D3(BJ) states of a free atom in the DFT code (1 atoms): 21 s on 8 vCPUs (AMD EPYC).", "HSE06+D3(BJ) single point of a clean slab, for its band edges, in the DFT code (48 atoms): 16 s on one H100.", "HSE06+D3(BJ) single points, with the search for lower states, in the DFT code, 2 runs (49 atoms): 30 to 54 s each on one H100.", "r²SCAN+rVV10 points that settle a minimum, and its search for lower states, in the DFT code, 5 runs (49 atoms): 27 to 63 s each on one H100.", "rev-vdW-DF2 points that settle a minimum, and its search for lower states, in the DFT code, 5 runs (49 atoms): 26 to 71 s each on one H100.", "PBEsol points that settle a minimum, and its search for lower states, in the DFT code, 6 runs (49 atoms): 29 to 57 s each on one H100.", "r²SCAN+rVV10 single points that steer the search in the DFT code, 2 runs (49 atoms): 17 s each on one H100.", "r²SCAN+rVV10 points that settle a saddle, and its search for lower states, in the DFT code, 3 runs (49 atoms): 71 to 94 s each on one H100.", "rev-vdW-DF2 single points that steer the search in the DFT code, 6 runs (49 atoms): 12 to 21 s each on one H100.", "rev-vdW-DF2 points that settle a saddle, and its search for lower states, in the DFT code, 7 runs (49 atoms): 32 to 157 s each on one H100.", "search for sites and paths on the learned potential PET-OMat-S v1.0.0, corrected to the DFT points so far, 2 runs (49 atoms): 1,560 to 1,744 s each on 16 vCPUs (AMD EPYC)."]}